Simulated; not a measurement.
{"formula": "KSnAs", "space_group": "P6_3mc", "property": "electronic permittivity and Born charges", "method": {"name": "HSE06 perturbation theory, with the ions held, on the structure from r²SCAN+rVV10", "program": "dft", "known_error": "In our tests of HSE06 on 19 crystals without moments, the electronic permittivity was typically 2% from the measured one, and at worst 35% too low."}, "notes": ["Those differ slightly, which adds to the error of any difference between the runs, and can by itself fail a check.", "The indices and the reflectance, at normal incidence, hold well below the gap and above the vibrations, and the polarisability is by Clausius and Mossotti's relation. A single permittivity is a mean over directions, and the single index and the reflectance follow from the mean electronic permittivity. The principal indices are listed lowest first, and the birefringence is their spread.", "Tensors have x along a and y in the plane of a and b, and a Born tensor is that of the atom at its site's listed position, with a row for each direction of the field.", "The structure's stability wasn't tested in HSE06.", "The values leave out spin–orbit coupling."], "caution": "Some of these results are doubtful; see the notes after them.", "values": {"electronic_permittivity": 8.68, "refractive_index": 2.95, "principal_refractive_indices": [2.47, 3.158, 3.158], "birefringence": 0.687, "reflectance_below_the_gap": 0.243, "electronic_polarisability_Å3_per_formula_unit": 16.0, "electronic_permittivity_tensor": [[9.97, 0, 0], [0, 9.97, 0], [0, 0, 6.1]], "born_charges_e": [{"site": "K", "mean": 1.12, "tensor": [[0.85, 0, 0], [0, 0.85, 0], [0, 0, 1.67]]}, {"site": "Sn", "mean": 1.07, "tensor": [[1.74, 0, 0], [0, 1.74, 0], [0, 0, -0.26]]}, {"site": "As", "mean": -2.19, "tensor": [[-2.59, 0, 0], [0, -2.59, 0], [0, 0, -1.4]]}]}, "structure": {"cell": {"a": 4.115, "c": 12.682}, "sites": [["K", "2b", "1/3", "2/3", 0], ["Sn", "2a", 0, 0, 0.2181], ["As", "2b", "1/3", "2/3", 0.3221]], "relaxed_in": "r²SCAN+rVV10", "starting_structure": "a measured one from the Crystallography Open Database"}, "ground_state": {"method": "r²SCAN+rVV10", "program": "dft", "energy_above_hull_meV_per_atom": 0, "magnetic_order": "none"}, "notes_on_the_results": {"notes": ["The field's first k-mesh was too coarse, so HSE06's response is from a finer one.", "Where the gap without exact exchange is narrow or closed, as it is here, HSE06's electronic permittivity can be far off.", "The remaining notes are on the crystal's structure and ground state.", "At its size, the gap in r²SCAN+rVV10 is typically 20 to 40% too narrow, by our tests, and can be under half the real one."]}, "run_times": {"this_property": ["HSE06 single point (6 atoms, 54 k-points): 17 s on 16 vCPUs (Intel Xeon).", "HSE06 DFPT permittivity and Born charges with their ground state (6 atoms, 54 k-points): 13 min on 16 vCPUs (Intel Xeon).", "r²SCAN DFPT permittivity and Born charges with their ground state (6 atoms, 54 k-points): 1.8 min on 4 vCPUs (Intel Xeon).", "r²SCAN DFPT permittivity and Born charges with their ground state (6 atoms, 243 k-points, further k-points of its own for the field's response): 57 s on 16 vCPUs (AMD EPYC).", "HSE06 DFPT permittivity and Born charges with their ground state (6 atoms, 243 k-points, further k-points of its own for the field's response): 9.7 min on 32 vCPUs (Intel Xeon).", "Together these used 9.1 vCPU-hours."]}}